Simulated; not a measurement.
{"formula": "ScSeO4", "space_group": "Pc", "property": "band gap", "method": {"name": "HSE06, without phonons or spin–orbit coupling, but for the values that name the coupling", "program": "dft", "known_error": "In our tests on crystals other than halides to which it gave 4 to 6 eV, HSE06 missed 14 measured band gaps by 0.4 eV on average, nearly always too narrow, and 28 edges of absorption by as much, either way."}, "notes": ["Coordinates of k are in the reciprocal axes of the conventional cell."], "values": {"band_gap_eV": 4.85, "gap_type": "indirect", "valence_top_at": "zone-boundary point k = (0.5, 0.5, 0)", "conduction_bottom_at": "zone-boundary point k = (0, 0.5, 0)", "least_direct_gap_eV": 4.96, "least_direct_gap_at": "zone-boundary point k = (0.5, 0.5, 0)", "band_gap_with_spin_orbit_eV": 4.85}, "structure": {"cell": {"a": 5.208, "b": 9.926, "c": 7.445, "beta": 118.58}, "sites": [["Sc", "2a", 0, 0.1622, 0], ["Sc", "2a", 0.3485, 0.3279, 0.7593], ["Se", "2a", 0.4859, 0.0722, 0.5124], ["Se", "2a", 0.8479, 0.4141, 0.2664], ["O", "2a", -0.0009, 0.307, 0.4549], ["O", "2a", 0.0689, 0.4608, 0.8045], ["O", "2a", 0.246, 0.1877, 0.8805], ["O", "2a", 0.3445, 0.1587, 0.2919], ["O", "2a", 0.532, 0.4692, 0.229], ["O", "2a", 0.6233, 0.2039, 0.6926], ["O", "2a", 0.789, 0.333, 0.0521], ["O", "2a", 0.7976, 0.0096, 0.5273]], "relaxed_in": "r²SCAN", "starting_structure": "a calculated one from the Alexandria database"}, "ground_state": {"method": "r²SCAN", "program": "dft", "energy_above_hull_meV_per_atom": 109, "band_gap_eV": 3.76, "magnetic_order": "none"}, "notes_on_the_results": {"notes": ["Spin–orbit coupling doesn't change the gap in r²SCAN on this structure, and so is taken not to change HSE06's."]}, "run_times": {"this_property": ["HSE06 single point with band energies (24 atoms, 18 k-points, bands at 8 k-points): 30 s on 16 vCPUs (AMD EPYC).", "r²SCAN+SOC single point with band energies (24 atoms, 36 k-points, with a search for the band edges over many further k-points): 1.8 min on 16 vCPUs (AMD EPYC).", "Together these used 37 vCPU-minutes.", "Of these, the runs added for a study of the band edges with spin–orbit coupling (methods run: r²SCAN+SOC) used 29 vCPU-minutes.", "A calculation may also rest on runs that weren't added for it."]}}